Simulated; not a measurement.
{"formula": "PdSe", "space_group": "P4_2/mbc", "property": "point defect", "of": {"defect": "Br on Se's site", "site": ["Se", "16i", 0.1103, 0.823, 0.2245]}, "method": {"name": "DD-RSH-CAM supercell at one k-point, with the atoms held where r²SCAN left them after a search in PBEsol, and corrected for its size", "program": "VASP 6.6.1, with our DFT code for the band gap and the permittivities, and pydefect 0.10.1 for the correction", "known_error": "Seventeen donors' levels were 0.19 eV from measured ones on average, but the six deeper than 0.1 eV were 0.4 off and the worst 1.7."}, "notes": ["Only the nearest neighbours are listed, so longer bonds may be left out.", "A shallow level's depth isn't the hybrid's own, since the model takes its mass and permittivity from the study in r²SCAN."], "caution": "Some of these results are doubtful; see the notes after them.", "values": {"host_band_gap_eV": 0.84, "stable_charges": [1, 0], "further_charges_may_be_stable": true, "transition_levels": [{"charges": "+1/0", "above_valence_band_eV": 0.83, "below_conduction_band_eV": 0.01, "kind": "shallow donor"}]}, "structure": {"cell": {"a": 11.688, "c": 7.057}, "sites": [["Pd", "8g", 0.1128, 0.6128, 0.25], ["Pd", "8h", 0.0448, 0.1303, 0], ["Pd", "8h", 0.2314, 0.3578, 0], ["Se", "8g", 0.4036, 0.9036, 0.25], ["Se", "16i", 0.1103, 0.823, 0.2245]], "relaxed_in": "r²SCAN", "starting_structure": "a measured one from the Crystallography Open Database"}, "ground_state": {"method": "r²SCAN", "program": "our DFT code", "energy_above_hull_meV_per_atom": 0, "magnetic_order": "none"}, "notes_on_the_results": {"notes": ["Those differ slightly, which adds to the error of any difference between the runs, and can by itself fail a check.", "Charges from +1 to −1 were calculated, in a supercell of 96 atoms whose images lie 13.7 Å apart. There, at one mean-value k-point, away from Γ, VASP relaxed eleven defect structures with PBEsol, and then, with r²SCAN, the best at each charge that the defect held. A relaxation stops, often at its first step in the second functional, once it is predicted to gain under 4 meV more in the first or 8 meV in the second, and that gain is counted. One that runs out of steps may have up to 50 meV left. The size correction (after Kumagai and Oba) uses a static permittivity of 20 to 21 by axis, from our DFT code's perturbation theory with r²SCAN. That functional gives this crystal a direct gap of only 0.50 eV, so the permittivity is a rough one, from a coarse k-mesh that avoids the points of high symmetry. Of two sites it is on the one that is lowest at a charge of +1, by 0.03 eV in PBEsol. Its other charges were started only there, and on another site its levels may differ.", "VASP then ran DD-RSH-CAM on two of the defect's structures and on the perfect cell, with the atoms held. Those are the states that were stable in r²SCAN or might become so, and the hybrid hasn't tested any other charge. The valence-band top is the perfect cell's highest level, moved by r²SCAN's step from its k-point to the true top, and the gap of 0.8 eV is DD-RSH-CAM's by our DFT code. DD-RSH-CAM's share of exact exchange falls from 100% at short range to 4% at long range, which is the inverse of the crystal's electronic permittivity, and is half way between at 0.4 Å. Where a band edge is made of d levels whose shell isn't full, DD-RSH-CAM's gap can be far too wide: by 1 to 3 eV in the monoxides from MnO to NiO (Liu et al., 2020, J. Phys.: Condens. Matter 32, 015502). In our tests it is 0.7 eV too wide in TiO₂, whose shell is empty, and in LiCoO₂, whose cobalt has no moment, it is 6.5 eV where HSE06 gives 4.2.", "As the Fermi level rises through the gap, the defect's charge goes from +1 to 0. (+1/0) is shallow: no deeper state of its electron was found, and a hydrogen-like model with a calculated band mass of 0.36 free-electron masses binds it by roughly 0.011 eV. No negative state was found to be stable in the gap.", "Counting from the valence-band top, the study from r²SCAN's energies, in HSE06's gap of 0.9 eV, has (+1/0) shallow, about 0.011 eV from the conduction-band bottom by a hydrogen-like model.", "At a charge of +1, it has 4 Pd at 2.55 Å, where Se had 4 Pd at 2.46 to 2.49 Å.", "In DD-RSH-CAM some of the charge is in a band at a charge of 0, so that state is left out.", "This method can miss carriers that trap themselves on low-spin Co in its oxides, so it may miss one on Pd here, and a shallow level may in truth be deep. At a charge of −1 the extra electrons spread widely from each of the search's usual starting structures that settled in PBEsol, whose conduction band lies too low. So four distorted starting structures were relaxed again at a k-point where that band lies 0.17 eV higher. None gave a settled structure with those electrons localised in the gap. A DX centre isn't ruled out.", "These further numbers aren't settled. A state at a charge of 0 isn't counted, since some of the charge is in a band. If it is counted, then by DD-RSH-CAM's own states, at +1 and 0, (+1/0) lies 0.02 eV below the conduction-band bottom. The energy of so spread an electron depends on the cell. At its one k-point, the perfect crystal's lowest empty level lies 0.16 eV above the conduction-band bottom, and the electron gains up to 0.07 eV by exchange with itself.", "Another form of this crystal is 1 meV per atom lower, so this one may be unstable to a distortion that this supercell can't hold.", "The remaining notes are on the crystal's structure and ground state.", "In r²SCAN, a gap as narrow as this crystal's is often half the real one, or less."]}, "run_times": {"this_property": ["Our DFT code, r²SCAN DFPT permittivity and Born charges with their ground state (48 atoms, 54 k-points, further k-points of its own for the field's response): 10 min on 16 vCPUs (AMD EPYC).", "Our DFT code, RPA@r²SCAN dielectric matrix at one q-point with its ground state (48 atoms, 2 k-points, 4,021 empty bands, 100 eV screening cutoff): 12 min on 16 vCPUs (AMD EPYC).", "Our DFT code, DD-RSH-CAM single point, 2 runs (48 atoms, 4 k-points): 5.1 min each on 32 vCPUs (AMD EPYC).", "Our DFT code, DD-RSH-CAM's screened stand-in single point with band energies (48 atoms, 4 k-points, bands at 6 k-points): 12 min on 32 vCPUs (AMD EPYC).", "Our DFT code, r²SCAN single point (48 atoms, 12 k-points): 3.4 min on 4 vCPUs (AMD EPYC 7R43).", "Our DFT code, HSE06 single point with band energies (48 atoms, 4 k-points, bands at 6 k-points): 9.0 min on 32 vCPUs (AMD EPYC).", "Our DFT code, HSE06 single point (48 atoms, 4 k-points): 3.1 min on 32 vCPUs (AMD EPYC).", "Our DFT code, r²SCAN single point with band energies (48 atoms, 36 k-points, bands at 4 k-points): 2.7 min on 4 vCPUs (Intel Xeon Platinum 8259CL).", "Our DFT code, r²SCAN DFPT permittivity and Born charges with their ground state (48 atoms, 8 k-points): 33 min on 16 vCPUs (AMD EPYC).", "Our DFT code, r²SCAN DFPT Γ-point phonons with their ground state (48 atoms, 8 k-points): 13 min on one H100 GPU.", "pydefect, finite-size charge corrections, 11 runs: 2 s each on 4 vCPUs (AMD EPYC), summing to 22 s.", "Its runs, timed or not, include those on the perfect crystal, and the semilocal search for the defect's structures."]}}